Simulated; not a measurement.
{"formula": "EuOs2P2", "space_group": "I4/mmm", "property": "orbital make-up of the electronic states", "method": {"name": "r²SCAN, with Löwdin's projections of the states", "program": "our DFT code", "known_error": "In our tests on 61 crystals, our DFT code and VASP agreed within 0.05 eV on a centre and 1 point on a share nine times in ten, but another choice of orbitals often changes a share by 10 to 60% of itself, and typically moves a centre by 0.1 eV, or by 0.3 for an early metal's d and 0.7 for a metal's p."}, "notes": ["Our DFT code projects the states on free atoms' orbitals, made orthogonal by Löwdin's method, and our own script averages over energy, so counts and shares are approximate.", "A shell's centre is the mean energy of the middle 80% of its filled states, over all its element's atoms, and its marks are the means around their 10% and 90% points. Its count includes its share of the bonds, so a formally empty shell has one too.", "Energies are from the Fermi level, and states are counted down to −12 eV, or −17 for Eu 5d and P 3p. A shell may have gaps between its marks, so its centre is a mean and needn't be a level. Weight in a distant band can pull a mark far out, and the centre too.", "Densities of states are of both spins, and are converged to about 5%, except beside narrow peaks and in dips. Those at the Fermi level are averaged over about 0.1 eV, so beside a steep edge they take in its tail.", "The rest of the states lies in shells that aren't named, such as most elements' outer s, or in no orbital, as between the atoms. Most metals' empty p shells aren't projected on, so their neighbours' counts and shares take in part of that weight.", "The d shell of Eu is wide enough to take in part of the neighbours' states, so its weight in the filled states and at the Fermi level can be too high.", "These states are calculated without spin–orbit coupling, which would split Eu 4f and Os 5d.", "The remaining notes are on the crystal's structure and ground state.", "A real form can lie above another if it is made at high pressure or temperature. DFT can also misrank two forms, as r²SCAN puts rutile above anatase, and hcp Co above bcc.", "r²SCAN puts Eu's filled 4f levels too high, which narrows the gap of a compound of divalent Eu or closes it, and its volume can be 5% too small.", "r²SCAN can choose the wrong magnetic order in a metal."], "caution": "The crystal's structure or ground state is in some doubt; see the notes after the results.", "values": {"filled_shells": {"Eu 5d": {"electrons_per_atom": 1.7, "centre_eV": null, "lower_mark_eV": null, "upper_mark_eV": -0.7}, "Eu 4f": {"electrons_per_atom": 6.8, "centre_eV": -0.49, "lower_mark_eV": -0.7, "upper_mark_eV": -0.3}, "Os 5d": {"electrons_per_atom": 7.0, "centre_eV": -3.3, "lower_mark_eV": -6.3, "upper_mark_eV": -1.0}, "P 3p": {"electrons_per_atom": 3.4, "centre_eV": -5.33, "lower_mark_eV": -7.3, "upper_mark_eV": -2.4}}, "states_at_the_fermi_level_per_eV_per_atom": 0.47, "mean_states_per_eV_per_atom_in_ranges_from_the_fermi_level": {"−1.5 to 0 eV": 1.43, "−0.3 to 0 eV": 0.7, "0 to 0.3 eV": 0.44, "0 to 1.5 eV": 0.41}, "shares_at_the_fermi_level_percent": {"Os 5d": 34, "Eu 4f": 25, "P 3p": 17, "Eu 5d": 11, "the rest": 12}, "states_at_the_fermi_level_per_eV_per_atom_of_its_element": {"Eu 5d": 0.26, "Eu 4f": 0.59, "Os 5d": 0.4, "P 3p": 0.2}}, "structure": {"cell": {"a": 4.055, "c": 10.739}, "sites": [["Eu", "2a", 0, 0, 0], ["Os", "4d", 0, 0.5, 0.25], ["P", "4e", 0, 0, 0.3562]], "relaxed_in": "r²SCAN", "starting_structure": "a calculated one from the Materials Project"}, "ground_state": {"method": "r²SCAN", "program": "our DFT code", "energy_above_hull_meV_per_atom": 8, "magnetic_order": "ferromagnetic"}, "notes_on_the_results": {"notes": ["Part of Eu 5d lies far down, among the s bands, which pull its lower mark down to −11.4 eV, and can pull its centre too, which comes out at −4.09 eV, so neither is given as a value.", "Within 1.5 eV of the Fermi level the density of states, per eV and atom and averaged over about 0.1 eV, is highest (5.00) at −0.50 eV. It stays above half of that from −0.62 to −0.38 eV. Within 1.5 eV of the Fermi level it is lowest (0.34) at +0.85 eV.", "The remaining notes are on the crystal's structure and ground state.", "The crystal lies 8 meV per atom above another structure of this formula, one from our own calculations in space group Fddd."]}, "run_times": {"this_property": ["Our DFT code, r²SCAN single point with density of states (5 atoms, 9×9×9 k-mesh, 17×17×17 k-mesh for the density of states, spin-polarised): 23 s on 16 vCPUs (AMD EPYC)."]}}